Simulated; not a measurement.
{"series": "Responses to fields and strains: GaN with 2 X on cation sites and 2 Zr on cation sites, in a cell of 48 formula units, stress-free", "what_changes": "the element X", "about": "These values are gathered from the members' own records, and the series may have further members that aren't given here. A pair of members is compared in the methods that have both. The methods disagree on it if two put it in opposite orders, each by more than any stated margin, and it's otherwise too close to tell if one is within that margin. Signs are counted likewise. A percentage is null where the mean size is within the margin. Agreement between methods doesn't show that they're right.", "quantities": [{"quantity": "the wurtzite phase's static permittivity along c", "methods_and_checks": ["DFT, for one domain at 0 K, from structures that the learned potential PET-MAD proposed. Each functional has its own relaxations. Against measurements, the static permittivity of stress-free cells in r²SCAN+rVV10 had errors of +0 to +1% (2 values) in GaN."], "members": [{"member": "Mg", "r²SCAN+rVV10": 11.12, "r²SCAN": 11.21, "PBEsol": 11.81, "LDA": 11.33, "HSE06": 10.87}, {"member": "Ca", "r²SCAN+rVV10": 11.44, "r²SCAN": 11.53, "PBEsol": 12.13, "LDA": 11.67, "HSE06": 11.16}, {"member": "Zn", "r²SCAN+rVV10": 11.23, "r²SCAN": 11.33, "PBEsol": 11.92, "LDA": 11.44, "HSE06": 10.97}, {"member": "Be", "r²SCAN+rVV10": 11.17, "r²SCAN": 11.26, "PBEsol": 11.82, "LDA": 11.35, "HSE06": 10.93}, {"member": "Sr", "r²SCAN+rVV10": 11.73, "r²SCAN": 11.82, "PBEsol": 12.45, "LDA": 11.97, "HSE06": 11.42}], "agreement": {"margin": 0.05, "all methods": {"on_each_member's_sign": {"agree": 5, "disagree": 0}, "on_each_pair's_order": {"agree": 8, "disagree": 0, "too_close_to_tell": 2}}, "r²SCAN against r²SCAN+rVV10": {"on_each_member's_sign": {"agree": 5, "disagree": 0}, "on_each_pair's_order": {"agree": 9, "disagree": 0, "too_close_to_tell": 1}, "mean_difference": 0.092, "mean_absolute_difference_as_percent_of_the_mean_size": 0.8, "mean_absolute_difference_in_changes_between_members_as_percent_of_their_mean_size": 1.3}, "PBEsol against r²SCAN+rVV10": {"on_each_member's_sign": {"agree": 5, "disagree": 0}, "on_each_pair's_order": {"agree": 9, "disagree": 0, "too_close_to_tell": 1}, "mean_difference": 0.688, "mean_absolute_difference_as_percent_of_the_mean_size": 6.1, "mean_absolute_difference_in_changes_between_members_as_percent_of_their_mean_size": 9.4}, "LDA against r²SCAN+rVV10": {"on_each_member's_sign": {"agree": 5, "disagree": 0}, "on_each_pair's_order": {"agree": 9, "disagree": 0, "too_close_to_tell": 1}, "mean_difference": 0.214, "mean_absolute_difference_as_percent_of_the_mean_size": 1.9, "mean_absolute_difference_in_changes_between_members_as_percent_of_their_mean_size": 9.4}, "HSE06 against r²SCAN+rVV10": {"on_each_member's_sign": {"agree": 5, "disagree": 0}, "on_each_pair's_order": {"agree": 8, "disagree": 0, "too_close_to_tell": 2}, "mean_difference": -0.268, "mean_absolute_difference_as_percent_of_the_mean_size": 2.4, "mean_absolute_difference_in_changes_between_members_as_percent_of_their_mean_size": 11.4}}}, {"quantity": "the wurtzite phase's e33, in C/m²", "methods_and_checks": ["DFT, for one domain at 0 K, from structures that the learned potential PET-MAD proposed. Each functional has its own relaxations. This quantity wasn't checked against measurements in GaN."], "members": [{"member": "Mg", "r²SCAN+rVV10": 0.97, "r²SCAN": 0.9, "PBEsol": 0.93, "LDA": 1.0, "HSE06": 0.94}, {"member": "Ca", "r²SCAN+rVV10": 1.02, "r²SCAN": 0.95, "PBEsol": 0.98, "LDA": 1.06, "HSE06": 0.99}, {"member": "Zn", "r²SCAN+rVV10": 0.92, "r²SCAN": 0.85, "PBEsol": 0.87, "LDA": 0.94, "HSE06": 0.89}, {"member": "Be", "r²SCAN+rVV10": 0.87, "r²SCAN": 0.8, "PBEsol": 0.83, "LDA": 0.9, "HSE06": 0.85}, {"member": "Sr", "r²SCAN+rVV10": 0.98, "r²SCAN": 0.91, "PBEsol": 0.95, "LDA": 1.03, "HSE06": 0.96}], "agreement": {"margin": 0.015, "all methods": {"on_each_member's_sign": {"agree": 5, "disagree": 0}, "on_each_pair's_order": {"agree": 9, "disagree": 0, "too_close_to_tell": 1}}, "r²SCAN against r²SCAN+rVV10": {"on_each_member's_sign": {"agree": 5, "disagree": 0}, "on_each_pair's_order": {"agree": 9, "disagree": 0, "too_close_to_tell": 1}, "mean_difference": -0.07, "mean_absolute_difference_as_percent_of_the_mean_size": 7.4, "mean_absolute_difference_in_changes_between_members_as_percent_of_their_mean_size": 0.0}, "PBEsol against r²SCAN+rVV10": {"on_each_member's_sign": {"agree": 5, "disagree": 0}, "on_each_pair's_order": {"agree": 9, "disagree": 0, "too_close_to_tell": 1}, "mean_difference": -0.04, "mean_absolute_difference_as_percent_of_the_mean_size": 4.2, "mean_absolute_difference_in_changes_between_members_as_percent_of_their_mean_size": 11.1}, "LDA against r²SCAN+rVV10": {"on_each_member's_sign": {"agree": 5, "disagree": 0}, "on_each_pair's_order": {"agree": 9, "disagree": 0, "too_close_to_tell": 1}, "mean_difference": 0.034, "mean_absolute_difference_as_percent_of_the_mean_size": 3.6, "mean_absolute_difference_in_changes_between_members_as_percent_of_their_mean_size": 19.4}, "HSE06 against r²SCAN+rVV10": {"on_each_member's_sign": {"agree": 5, "disagree": 0}, "on_each_pair's_order": {"agree": 9, "disagree": 0, "too_close_to_tell": 1}, "mean_difference": -0.026, "mean_absolute_difference_as_percent_of_the_mean_size": 2.7, "mean_absolute_difference_in_changes_between_members_as_percent_of_their_mean_size": 8.3}}}, {"quantity": "the wurtzite phase's d33 with its plane clamped, in pm/V", "methods_and_checks": ["DFT, for one domain at 0 K, from structures that the learned potential PET-MAD proposed. Each functional has its own relaxations. This quantity wasn't checked against measurements in GaN."], "members": [{"member": "Mg", "r²SCAN+rVV10": 2.68, "r²SCAN": 2.51, "PBEsol": 2.73, "LDA": 2.75, "HSE06": 2.62}, {"member": "Ca", "r²SCAN+rVV10": 3.0, "r²SCAN": 2.82, "PBEsol": 3.06, "LDA": 3.09, "HSE06": 2.92}, {"member": "Zn", "r²SCAN+rVV10": 2.47, "r²SCAN": 2.31, "PBEsol": 2.49, "LDA": 2.52, "HSE06": 2.43}, {"member": "Be", "r²SCAN+rVV10": 2.3, "r²SCAN": 2.14, "PBEsol": 2.33, "LDA": 2.37, "HSE06": 2.26}, {"member": "Sr", "r²SCAN+rVV10": 2.9, "r²SCAN": 2.74, "PBEsol": 3.0, "LDA": 3.02, "HSE06": 2.85}], "agreement": {"margin": 0.05, "all methods": {"on_each_member's_sign": {"agree": 5, "disagree": 0}, "on_each_pair's_order": {"agree": 10, "disagree": 0}}, "r²SCAN against r²SCAN+rVV10": {"on_each_member's_sign": {"agree": 5, "disagree": 0}, "on_each_pair's_order": {"agree": 10, "disagree": 0}, "mean_difference": -0.166, "mean_absolute_difference_as_percent_of_the_mean_size": 6.2, "mean_absolute_difference_in_changes_between_members_as_percent_of_their_mean_size": 2.7}, "PBEsol against r²SCAN+rVV10": {"on_each_member's_sign": {"agree": 5, "disagree": 0}, "on_each_pair's_order": {"agree": 10, "disagree": 0}, "mean_difference": 0.052, "mean_absolute_difference_as_percent_of_the_mean_size": 1.9, "mean_absolute_difference_in_changes_between_members_as_percent_of_their_mean_size": 10.4}, "LDA against r²SCAN+rVV10": {"on_each_member's_sign": {"agree": 5, "disagree": 0}, "on_each_pair's_order": {"agree": 10, "disagree": 0}, "mean_difference": 0.08, "mean_absolute_difference_as_percent_of_the_mean_size": 3.0, "mean_absolute_difference_in_changes_between_members_as_percent_of_their_mean_size": 8.7}, "HSE06 against r²SCAN+rVV10": {"on_each_member's_sign": {"agree": 5, "disagree": 0}, "on_each_pair's_order": {"agree": 10, "disagree": 0}, "mean_difference": -0.054, "mean_absolute_difference_as_percent_of_the_mean_size": 2.0, "mean_absolute_difference_in_changes_between_members_as_percent_of_their_mean_size": 5.5}}}, {"quantity": "the wurtzite phase's thickness coupling kt², in %", "methods_and_checks": ["DFT, for one domain at 0 K, from structures that the learned potential PET-MAD proposed. Each functional has its own relaxations. This quantity wasn't checked against measurements in GaN."], "members": [{"member": "Mg", "r²SCAN+rVV10": 2.6, "r²SCAN": 2.2, "PBEsol": 2.4, "LDA": 2.7, "HSE06": 2.5}, {"member": "Ca", "r²SCAN+rVV10": 2.9, "r²SCAN": 2.6, "PBEsol": 2.7, "LDA": 3.1, "HSE06": 2.9}, {"member": "Zn", "r²SCAN+rVV10": 2.2, "r²SCAN": 1.9, "PBEsol": 2.0, "LDA": 2.3, "HSE06": 2.2}, {"member": "Be", "r²SCAN+rVV10": 2.0, "r²SCAN": 1.7, "PBEsol": 1.8, "LDA": 2.1, "HSE06": 1.9}, {"member": "Sr", "r²SCAN+rVV10": 2.7, "r²SCAN": 2.3, "PBEsol": 2.5, "LDA": 2.8, "HSE06": 2.6}], "agreement": {"margin": 0.15, "all methods": {"on_each_member's_sign": {"agree": 5, "disagree": 0}, "on_each_pair's_order": {"agree": 9, "disagree": 0, "too_close_to_tell": 1}}, "r²SCAN against r²SCAN+rVV10": {"on_each_member's_sign": {"agree": 5, "disagree": 0}, "on_each_pair's_order": {"agree": 9, "disagree": 0, "too_close_to_tell": 1}, "mean_difference": -0.34, "mean_absolute_difference_as_percent_of_the_mean_size": 13.7, "mean_absolute_difference_in_changes_between_members_as_percent_of_their_mean_size": 13.0}, "PBEsol against r²SCAN+rVV10": {"on_each_member's_sign": {"agree": 5, "disagree": 0}, "on_each_pair's_order": {"agree": 9, "disagree": 0, "too_close_to_tell": 1}, "mean_difference": -0.2, "mean_absolute_difference_as_percent_of_the_mean_size": 8.1, "mean_absolute_difference_in_changes_between_members_as_percent_of_their_mean_size": 0.0}, "LDA against r²SCAN+rVV10": {"on_each_member's_sign": {"agree": 5, "disagree": 0}, "on_each_pair's_order": {"agree": 9, "disagree": 0, "too_close_to_tell": 1}, "mean_difference": 0.12, "mean_absolute_difference_as_percent_of_the_mean_size": 4.8, "mean_absolute_difference_in_changes_between_members_as_percent_of_their_mean_size": 8.7}, "HSE06 against r²SCAN+rVV10": {"on_each_member's_sign": {"agree": 5, "disagree": 0}, "on_each_pair's_order": {"agree": 9, "disagree": 0, "too_close_to_tell": 1}, "mean_difference": -0.06, "mean_absolute_difference_as_percent_of_the_mean_size": 2.4, "mean_absolute_difference_in_changes_between_members_as_percent_of_their_mean_size": 13.0}}}, {"quantity": "the wurtzite phase's C33, in GPa", "methods_and_checks": ["DFT, for one domain at 0 K, from structures that the learned potential PET-MAD proposed. Each functional has its own relaxations. Against measurements, the stiffness of stress-free cells in r²SCAN+rVV10 had errors of −2 to +5% (5 values) in GaN."], "members": [{"member": "Mg", "r²SCAN+rVV10": 362.0, "r²SCAN": 358.0, "PBEsol": 342.0, "LDA": 365.0, "HSE06": 360.0}, {"member": "Ca", "r²SCAN+rVV10": 340.0, "r²SCAN": 337.0, "PBEsol": 322.0, "LDA": 343.0, "HSE06": 340.0}, {"member": "Zn", "r²SCAN+rVV10": 370.0, "r²SCAN": 366.0, "PBEsol": 350.0, "LDA": 374.0, "HSE06": 368.0}, {"member": "Be", "r²SCAN+rVV10": 377.0, "r²SCAN": 373.0, "PBEsol": 357.0, "LDA": 381.0, "HSE06": 375.0}, {"member": "Sr", "r²SCAN+rVV10": 337.0, "r²SCAN": 334.0, "PBEsol": 318.0, "LDA": 339.0, "HSE06": 336.0}], "agreement": {"margin": 1.5, "all methods": {"on_each_member's_sign": {"agree": 5, "disagree": 0}, "on_each_pair's_order": {"agree": 10, "disagree": 0}}, "r²SCAN against r²SCAN+rVV10": {"on_each_member's_sign": {"agree": 5, "disagree": 0}, "on_each_pair's_order": {"agree": 10, "disagree": 0}, "mean_difference": -3.6, "mean_absolute_difference_as_percent_of_the_mean_size": 1.0, "mean_absolute_difference_in_changes_between_members_as_percent_of_their_mean_size": 2.7}, "PBEsol against r²SCAN+rVV10": {"on_each_member's_sign": {"agree": 5, "disagree": 0}, "on_each_pair's_order": {"agree": 10, "disagree": 0}, "mean_difference": -19.4, "mean_absolute_difference_as_percent_of_the_mean_size": 5.4, "mean_absolute_difference_in_changes_between_members_as_percent_of_their_mean_size": 4.5}, "LDA against r²SCAN+rVV10": {"on_each_member's_sign": {"agree": 5, "disagree": 0}, "on_each_pair's_order": {"agree": 10, "disagree": 0}, "mean_difference": 3.2, "mean_absolute_difference_as_percent_of_the_mean_size": 0.9, "mean_absolute_difference_in_changes_between_members_as_percent_of_their_mean_size": 4.5}, "HSE06 against r²SCAN+rVV10": {"on_each_member's_sign": {"agree": 5, "disagree": 0}, "on_each_pair's_order": {"agree": 10, "disagree": 0}, "mean_difference": -1.4, "mean_absolute_difference_as_percent_of_the_mean_size": 0.4, "mean_absolute_difference_in_changes_between_members_as_percent_of_their_mean_size": 4.5}}}]}